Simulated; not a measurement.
{"formula": "Cu8Si", "space_group": "I4/mmm", "property": "electron–phonon coupling and superconductivity", "method": {"name": "Harmonic phonons and their coupling to the electrons by linear response in r²SCAN, without spin–orbit coupling, and then the isotropic Eliashberg equations, with an assumed μ* of 0.13, the conventional value (arXiv:cond-mat/9604124), which we take at the phonons' root mean square energy", "program": "dft", "known_error": "In our tests on 39 superconductors it gave 0.3 to 5.5 times the measured transition temperature, and typically 1.3 times, on 20 its λ was typically 1.5 times the value inferred from experiment, and a few metals that hardly superconduct, or don't, got transitions of up to 12 K."}, "notes": ["The mesh of phonons stands for a supercell 15 Å wide. The electrons' smearing of 0.4 eV, with which the phonons were calculated, can hide a weak charge-density wave. For the sums over the Fermi surface, the phonons and their coupling were interpolated onto a much denser mesh.", "A transition temperature of zero means that none was found down to 0.1 K."], "structure": {"cell": {"a": 7.544, "c": 3.642}, "sites": [["Cu", "8h", 0.335, 0.335, 0], ["Cu", "8i", 0.3321, 0, 0], ["Si", "2a", 0, 0, 0]], "relaxed_in": "r²SCAN", "starting_structure": "a calculated one from the Alexandria database"}, "values": {"electron_phonon_coupling_lambda": 0.24, "lambda_by_the_element_that_moves": {"Cu": 0.2, "Si": 0.04}, "three_lowest_branches_share_of_lambda_percent": 23, "most_strongly_coupled_share_of_the_zone_that_gives_half_of_lambda_percent": 46, "superconducting_temperature_K": 0.0, "superconducting_temperature_at_other_mu_star_K": {"0.10": 0, "0.16": 0}, "superconducting_temperature_anisotropic_K": 0.0, "sommerfeld_coefficient_with_phonon_enhancement_mJ_per_K2_per_mol_of_formula_units": 7.4, "states_of_both_spins_at_fermi_level_per_eV_per_atom": 0.28, "plasma_energy_eV": 7.5, "root_mean_square_fermi_speed_1e6_m_per_s": 0.94, "coupling_weighted_logarithmic_mean_phonon_energy_meV": 18, "coupling_weighted_root_mean_square_phonon_energy_meV": 22, "lambda_times_mean_square_phonon_energy_meV2": 110, "phonon_energy_below_which_half_of_lambda_lies_meV": 18, "highest_phonon_energy_meV": 37}, "ground_state": {"method": "r²SCAN", "program": "dft", "energy_above_hull_meV_per_atom": 16, "magnetic_order": "none"}, "notes_on_the_results": {"notes": ["With an eighth of the points on the mesh for the Fermi surface, λ comes out within 1%. The full mesh's density of states is within 3% of the converged one. The phonons' own mesh wasn't refined."]}, "run_times": {"this_property": ["r²SCAN single point, 2 runs (9 atoms): 3 s (81 k-points) and 15 s (1,029 k-points) on 4 vCPUs.", "r²SCAN relaxation (9 atoms, 360 k-points, 5 steps): 11 s on 4 vCPUs (Intel Xeon 6975P-C).", "r²SCAN DFPT electron–phonon coupling with its ground state, Boltzmann resistivity and Eliashberg equations (9 atoms, 192 k-points, 24-point q-mesh, 5,184-point fine k- and q-mesh): 18 min on 60 vCPUs (AMD EPYC).", "Together these used 18 vCPU-hours."]}}